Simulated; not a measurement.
{"material": "monolayer InSe on TaS₂", "family": "contacts to monolayer semiconductors", "design": {"channel": "InSe", "contact": "TaS2", "face": null}, "system": "monolayer InSe on TaS₂", "channel": "InSe", "contact": "TaS₂", "contact_structure": "2H", "contact_face": "(0001)", "method": "One unstrained sheet on a slab of the contact, relaxed in r²SCAN+rVV10 by our DFT code, with 0.1 eV of Gaussian smearing, from a structure that the learned potential PET-MAD had chosen and relaxed. The free sheet's HSE06 band edges, with spin–orbit shifts from r²SCAN in VASP, are placed by the electrostatic potential at the sheet's innermost atoms. The values are the cells' weighted mean.", "check_against_measurements": {"summary": "Against published spectra of 18 monolayers on clean conductors (such as those of Bruix et al.), hole barriers were 0.20 eV off (root mean square, and 0.64 at worst), and the change from one channel to another 0.13 eV off, while three monolayer transistors' electron barriers (Xing et al. and Liu et al.) were 0.16 to 0.63 eV under the calculated ones. The change from one contact to another is much less sure: in those spectra it was 0.23 eV off, no better than predicting no change (0.20), and in devices, mostly of thicker flakes that were calculated as one sheet, it was 0.34 eV off against 0.42, a gain that rests on one laboratory's series, with only 5 of 14 large calculated changes measured at half their size or more. One more measured contact gave no result, as its relaxation didn't settle. A later comparison, with one spectrum each of MoSSe, WSSe, PtTe₂, phosphorene, arsenene and PbI₂ (such as that of Sakano et al.), was worse: their hole barriers were 0.38 eV off (0.73 for phosphorene), and a change of channel 0.41 eV, against 0.73 for predicting none. Beyond those, only the dichalcogenides of Mo and W, PtSe₂, InSe and GaSe were compared. The other properties, the metallic compounds and most of the other contacts weren't.", "properties": {"electron barrier": {"bar": "missed, with an error of 0.23 eV in a change of contact in spectra, against 0.20 for predicting no change, though it met the bar in devices and, over all the spectra, for a change of channel", "least_change_taken_as_resolved": "0.45 eV"}, "hole barrier": {"bar": "missed, with an error of 0.23 eV in a change of contact in spectra, against 0.20 for predicting no change, though it met the bar in devices and, over all the spectra, for a change of channel", "least_change_taken_as_resolved": "0.45 eV"}}, "failed": {"a barrier's change between two contacts, against spectra": "an error in a change of 0.23 eV, against a bar of 0.40 and 0.20 for predicting no change, though it beat that against devices"}}, "limits": "This is an ideal, clean and static contact to an undoped sheet, unlike a metal that is evaporated straight onto one. The free sheet's edges are moved rigidly, which leaves out the contact's screening of the gap and the mixing of their states. Barriers read from transistors can be far lower. Only pure Fe, Co and Ni have spin, and no charge density wave is looked for, though a contact's free top layer can relax into one. The sheet can shift one thin slab's work function by up to about 0.3 eV.", "definitions": "The electron barrier is the sheet's conduction edge less the Fermi level, and the hole barrier the Fermi level less its valence edge. The spacing is between the two facing planes of atoms. The work of separation parts the two without letting either relax.", "free_sheet": {"structure": "GaSe type", "lattice_A": [4.007, 4.007], "ionisation_energy_eV": 6.473, "electron_affinity_eV": 4.061}, "values": {"electron_barrier_eV": 1.775, "hole_barrier_eV": 0.637, "work_function_of_slab_underside_eV": 6.139, "vacuum_level_change_on_adding_sheet_eV": -0.301, "rigid_work_of_separation_J_per_m2": 0.25, "spacing_between_outer_planes_A": 3.32}, "cells": [{"contact_thickness": "2 layers", "contact_strains": [0.0033, 0.0033], "area_A2": 125.15, "weight": 1, "values": {"electron_barrier_eV": 1.775, "hole_barrier_eV": 0.637, "work_function_of_slab_underside_eV": 6.139, "vacuum_level_change_on_adding_sheet_eV": -0.301, "rigid_work_of_separation_J_per_m2": 0.25, "spacing_between_outer_planes_A": 3.32}, "largest_force_eV_per_A": 0.017, "structure_from_learned_potential": {"cell_A": [[12.021, 0.0, 0.0], [-6.011, 10.411, 0.0], [0.0, 0.0, 32.002]], "symbols": ["In", "In", "Se", "Se", "In", "In", "Se", "Se", "In", "In", "Se", "Se", "In", "In", "Se", "Se", "In", "In", "Se", "Se", "In", "In", "Se", "Se", "In", "In", "Se", "Se", "In", "In", "Se", "Se", "In", "In", "Se", "Se", "S", "S", "S", "S", "S", "S", "S", "S", "S", "S", "S", "S", "S", "Ta", "Ta", "Ta", "Ta", "Ta", "Ta", "Ta", "Ta", "Ta", "Ta", "Ta", "Ta", "Ta", "S", "S", "S", "S", "S", "S", "S", "S", "S", "S", "S", "S", "S", "S", "S", "S", "S", "S", "S", "S", "S", "S", "S", "S", "S", "S", "Ta", "Ta", "Ta", "Ta", "Ta", "Ta", "Ta", "Ta", "Ta", "Ta", "Ta", "Ta", "Ta", "S", "S", "S", "S", "S", "S", "S", "S", "S", "S", "S", "S", "S"], "positions_A": [[-0.384, 1.274, 23.693], [-0.38, 1.268, 20.889], [-0.396, 3.586, 24.984], [-0.4, 3.585, 19.619], [-2.404, 4.737, 23.695], [-2.402, 4.731, 20.89], [-2.392, 7.043, 25.001], [-2.387, 7.05, 19.628], [-4.394, 8.206, 23.715], [-4.381, 8.201, 20.914], [-4.404, 10.522, 25.0], [-4.389, 10.508, 19.629], [3.616, 1.262, 23.717], [3.618, 1.245, 20.916], [3.607, 3.583, 24.992], [3.6, 3.557, 19.653], [1.608, 4.745, 23.698], [1.601, 4.739, 20.897], [1.622, 7.057, 24.991], [1.62, 7.068, 19.65], [-0.392, 8.208, 23.714], [-0.392, 8.208, 20.913], [-0.384, 10.523, 25.002], [-0.392, 10.512, 19.629], [7.628, 1.256, 23.694], [7.633, 1.248, 20.89], [7.622, 3.569, 24.986], [7.625, 3.556, 19.617], [5.616, 4.726, 23.699], [5.625, 4.707, 20.897], [5.623, 7.039, 24.993], [5.649, 7.029, 19.65], [3.629, 8.207, 23.698], [3.642, 8.208, 20.896], [3.627, 10.522, 24.984], [3.637, 10.518, 19.617], [-0.129, 0.038, 16.344], [3.122, 0.849, 16.343], [0.819, 3.248, 16.32], [-1.507, 5.64, 16.337], [-3.834, 8.048, 16.345], [6.349, 1.647, 16.341], [4.043, 4.061, 16.288], [1.731, 6.429, 16.287], [-0.584, 8.834, 16.343], [9.585, 2.442, 16.349], [7.26, 4.857, 16.322], [4.94, 7.246, 16.293], [2.642, 9.632, 16.326], [1.265, 1.365, 14.787], [4.501, 2.171, 14.772], [2.187, 4.569, 14.737], [-0.131, 6.977, 14.768], [-2.438, 9.38, 14.795], [7.736, 2.978, 14.788], [5.428, 5.383, 14.742], [3.103, 7.782, 14.743], [0.791, 10.182, 14.788], [-1.048, 3.771, 14.786], [-3.359, 6.183, 14.785], [6.348, 8.584, 14.776], [10.042, 0.571, 14.792], [-0.133, 0.04, 13.238], [3.107, 0.83, 13.236], [0.787, 3.223, 13.221], [-1.517, 5.636, 13.232], [-3.822, 8.049, 13.237], [6.352, 1.639, 13.234], [4.042, 4.031, 13.199], [1.713, 6.444, 13.199], [-0.596, 8.852, 13.235], [9.581, 2.437, 13.241], [7.288, 4.84, 13.222], [4.965, 7.256, 13.204], [2.64, 9.664, 13.226], [-0.462, 1.869, 10.104], [2.774, 2.669, 10.104], [0.462, 5.072, 10.104], [-1.849, 7.474, 10.104], [-4.161, 9.877, 10.104], [6.011, 3.47, 10.104], [3.699, 5.873, 10.104], [1.387, 8.275, 10.104], [5.086, 0.267, 10.104], [9.247, 4.271, 10.104], [6.935, 6.674, 10.104], [4.624, 9.076, 10.104], [8.322, 1.068, 10.104], [1.387, 1.335, 8.559], [4.624, 2.136, 8.559], [2.312, 4.538, 8.559], [0.0, 6.941, 8.559], [-2.312, 9.343, 8.559], [7.86, 2.936, 8.559], [5.548, 5.339, 8.559], [3.236, 7.741, 8.559], [0.925, 10.144, 8.559], [-0.925, 3.737, 8.559], [-3.236, 6.14, 8.559], [6.473, 8.542, 8.559], [10.172, 0.534, 8.559], [-0.462, 1.869, 7.0], [2.774, 2.669, 7.0], [0.462, 5.072, 7.0], [-1.849, 7.474, 7.0], [-4.161, 9.877, 7.0], [6.011, 3.47, 7.0], [3.699, 5.873, 7.0], [1.387, 8.275, 7.0], [5.086, 0.267, 7.0], [9.247, 4.271, 7.0], [6.935, 6.674, 7.0], [4.624, 9.076, 7.0], [8.322, 1.068, 7.0]]}, "structure_after_dft": {"cell_A": [[12.021, 0.0, 0.0], [-6.011, 10.411, 0.0], [0.0, 0.0, 32.002]], "symbols": ["In", "In", "Se", "Se", "In", "In", "Se", "Se", "In", "In", "Se", "Se", "In", "In", "Se", "Se", "In", "In", "Se", "Se", "In", "In", "Se", "Se", "In", "In", "Se", "Se", "In", "In", "Se", "Se", "In", "In", "Se", "Se", "S", "S", "S", "S", "S", "S", "S", "S", "S", "S", "S", "S", "S", "Ta", "Ta", "Ta", "Ta", "Ta", "Ta", "Ta", "Ta", "Ta", "Ta", "Ta", "Ta", "Ta", "S", "S", "S", "S", "S", "S", "S", "S", "S", "S", "S", "S", "S", "S", "S", "S", "S", "S", "S", "S", "S", "S", "S", "S", "S", "S", "Ta", "Ta", "Ta", "Ta", "Ta", "Ta", "Ta", "Ta", "Ta", "Ta", "Ta", "Ta", "Ta", "S", "S", "S", "S", "S", "S", "S", "S", "S", "S", "S", "S", "S"], "positions_A": [[-0.38, 1.266, 23.652], [-0.375, 1.271, 20.865], [-0.392, 3.578, 24.931], [-0.399, 3.584, 19.587], [-2.397, 4.731, 23.652], [-2.401, 4.73, 20.865], [-2.39, 7.04, 24.94], [-2.384, 7.045, 19.591], [-4.387, 8.204, 23.663], [-4.377, 8.204, 20.878], [-4.396, 10.516, 24.94], [-4.39, 10.51, 19.59], [3.62, 1.256, 23.663], [3.617, 1.249, 20.878], [3.612, 3.575, 24.928], [3.599, 3.566, 19.615], [1.608, 4.736, 23.655], [1.598, 4.742, 20.87], [1.62, 7.051, 24.928], [1.616, 7.069, 19.615], [-0.392, 8.206, 23.663], [-0.396, 8.214, 20.878], [-0.384, 10.517, 24.942], [-0.391, 10.518, 19.59], [7.629, 1.253, 23.654], [7.631, 1.248, 20.868], [7.627, 3.566, 24.931], [7.624, 3.556, 19.591], [5.623, 4.721, 23.656], [5.624, 4.709, 20.872], [5.628, 7.038, 24.926], [5.642, 7.032, 19.621], [3.628, 8.206, 23.656], [3.636, 8.213, 20.872], [3.628, 10.518, 24.931], [3.638, 10.523, 19.592], [-0.009, -0.006, 16.275], [3.254, 0.792, 16.333], [0.939, 3.177, 16.277], [-1.371, 5.594, 16.278], [-3.694, 8.021, 16.328], [6.486, 1.612, 16.278], [4.219, 4.024, 16.235], [1.854, 6.352, 16.234], [-0.467, 8.799, 16.331], [9.716, 2.4, 16.293], [7.422, 4.823, 16.271], [5.051, 7.236, 16.229], [2.757, 9.611, 16.27], [1.463, 1.304, 14.738], [4.581, 2.082, 14.731], [2.334, 4.474, 14.705], [-0.01, 7.006, 14.729], [-2.304, 9.341, 14.749], [7.854, 2.932, 14.738], [5.599, 5.378, 14.701], [3.184, 7.755, 14.7], [0.871, 10.096, 14.736], [-0.913, 3.747, 14.74], [-3.238, 6.213, 14.735], [6.548, 8.523, 14.725], [10.186, 0.523, 14.737], [-0.007, 0.001, 13.199], [3.248, 0.778, 13.155], [0.916, 3.165, 13.182], [-1.373, 5.59, 13.201], [-3.676, 8.022, 13.152], [6.488, 1.61, 13.201], [4.212, 4.002, 13.176], [1.836, 6.363, 13.175], [-0.476, 8.812, 13.154], [9.716, 2.402, 13.198], [7.445, 4.807, 13.179], [5.07, 7.242, 13.172], [2.757, 9.64, 13.179], [-0.462, 1.869, 10.185], [2.774, 2.669, 10.185], [0.462, 5.072, 10.185], [-1.849, 7.474, 10.185], [-4.161, 9.877, 10.185], [6.011, 3.47, 10.185], [3.699, 5.873, 10.185], [1.387, 8.275, 10.185], [5.086, 0.267, 10.185], [9.247, 4.271, 10.185], [6.935, 6.674, 10.185], [4.624, 9.076, 10.185], [8.322, 1.068, 10.185], [1.387, 1.335, 8.64], [4.624, 2.136, 8.64], [2.312, 4.538, 8.64], [0.0, 6.941, 8.64], [-2.312, 9.343, 8.64], [7.86, 2.936, 8.64], [5.548, 5.339, 8.64], [3.236, 7.741, 8.64], [0.925, 10.144, 8.64], [-0.925, 3.737, 8.64], [-3.236, 6.14, 8.64], [6.473, 8.542, 8.64], [10.172, 0.534, 8.64], [-0.462, 1.869, 7.086], [2.774, 2.669, 7.086], [0.462, 5.072, 7.086], [-1.849, 7.474, 7.086], [-4.161, 9.877, 7.086], [6.011, 3.47, 7.086], [3.699, 5.873, 7.086], [1.387, 8.275, 7.086], [5.086, 0.267, 7.086], [9.247, 4.271, 7.086], [6.935, 6.674, 7.086], [4.624, 9.076, 7.086], [8.322, 1.068, 7.086]]}}], "notes_on_the_results": {"notes": ["the contact's top layer has distorted, by up to 0.08 Å, as in a charge density wave that fits this cell or by the sheet's pull, while the slab's bottom was held flat, so the barriers and the step in the vacuum level include any change that this makes in the contact"]}, "run_times": ["starting structure from the learned potential PET-MAD (114 atoms): 28 s on 16 vCPUs (Intel Xeon).", "r²SCAN+rVV10 relaxation in our DFT code (114 atoms): 2,328 s on 60 vCPUs (AMD EPYC).", "r²SCAN+rVV10 single point in our DFT code (114 atoms): 474 s on 60 vCPUs (AMD EPYC).", "r²SCAN+rVV10 single points on the whole and its two parts in our DFT code (114 atoms): 253 s on 60 vCPUs (AMD EPYC)."]}